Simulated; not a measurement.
{"formula": "Ni4Pt5", "space_group": "I4/mmm", "property": "optical response and colour of a metal", "method": {"name": "r²SCAN", "program": "dft", "known_error": "In our tests on 21 metals, its reflectance near 633 nm missed the measured one by 4 percentage points in the median, but by 19 to 28 in copper, TiN and AuAl₂, and in an earlier test by 38 in VN."}, "notes": ["The spectrum is that of independent particles, without local fields or spin–orbit coupling. The free electrons' damping isn't calculated, but taken as 0.1 eV. The transitions between bands are smeared by 0.1 eV, and their lifetimes, which would smooth peaks and dips, are left out.", "A reflectance is a flat surface's at normal incidence, and the colour is that of its mirror reflection in daylight. They and ε are means over polarisations. The film is free-standing and has that mean ε, and the sunlight is AM1.5G. The sphere is far smaller than the wavelength, and a value for a range is a mean over photon energy.", "These are the figures of the magnetic order that is given, and can change much with that order. The plasma energy and colour can be far off if the moments are false.", "The lowest plasmon is taken as the first energy at which ε₁ rises through zero with an ε₂ under 2, or under 5 if that zero is sharp.", "The remaining notes are on the crystal's structure and ground state.", "r²SCAN can give a metal moments that are too large, or that the real one lacks, and can choose the wrong order."], "structure": {"cell": {"a": 7.958, "c": 3.851}, "sites": [["Ni", "8i", 0.344, 0, 0], ["Pt", "2a", 0, 0, 0], ["Pt", "8h", 0.3288, 0.3288, 0]], "relaxed_in": "r²SCAN", "starting_structure": "a calculated one from the Alexandria database"}, "values": {"unscreened_plasma_energy_of_free_electrons_eV": 5.47, "least_unscreened_plasma_energy_over_polarisations_eV": 5.28, "polarisation_of_plasmon_and_onset": "none, as they are those of the mean ε", "lowest_plasmon_eV": null, "interband_onset_eV": null, "reflectance_percent": {"450 nm": 65, "550 nm": 70, "633 nm": 74, "650 nm": 74}, "permittivity_at_633_nm": {"ε1": -19, "ε2": 23}, "interband_ε2": {"0.5 eV": 167, "0.75 eV": 95, "1 eV": 60, "1.25 eV": 44, "1.5 eV": 33, "2 eV": 21, "3 eV": 12, "5 eV": 5.2}, "plasmonic_quality_−ε1/ε2_at_633_nm": 0.84, "colour_CIELAB": {"L*": 87, "a*": 1, "b*": 4, "C*": 4}, "sunlight_absorbed_by_an_opaque_piece_percent": 26, "daylight_through_a_10_nm_film_percent": 20, "width_of_hyperbolic_range_eV": 0.0, "absorption_of_a_small_sphere_in_water_um2_per_um3": {"400 to 700 nm": 14, "700 to 1350 nm": 2.7}, "mean_interband_ε2_from_800_to_2500_nm": 71}, "ground_state": {"method": "r²SCAN", "program": "dft", "energy_above_hull_meV_per_atom": 52, "magnetic_order": "ferromagnetic"}, "notes_on_the_results": {"notes": ["The free electrons' plasma energy is 5.47 eV (5.3 across c and 5.8 along c). The mean ε₁ first rises through zero at 6.49 eV, but with an ε₂ of 4.1 that is too damped to count as a plasmon. With such a loss a zero counts only if its width is under a fifth of its energy, and this one's width is 4.73 eV. The mean ε has no plasmon up to 24 eV.", "The mean ε₂ of the transitions between bands is already over 1 at 0.3 eV, the lowest energy that is looked at, so no onset is given.", "The absorption of a small sphere of it in water has no strong, clear peak between 0.5 and 5 eV, but rises to 99 μm² per μm³ by 5 eV. The sphere's plasmon needs ε₁ near −3.5 and a small ε₂.", "From 7.52 eV to 7.71 eV, ε₁ is negative for one polarisation and positive for another, and that is the widest of several such stretches. But to count as hyperbolic it has to be larger in size than ε₂ in both, and no such range is 0.05 eV wide. Within that stretch it comes nearest at 7.60 eV, where ε is 0.04 + 4.1i across c and −0.48 + 4.5i along c.", "The remaining notes are on the crystal's structure and ground state.", "Another structure of this formula, one from Alexandria in space group C2/m, lies 12 meV per atom below the crystal."]}, "run_times": {"this_property": ["r²SCAN single point with independent-particle optics (9 atoms, 1,296 k-points, 324-point k-mesh for the optics, 170 bands, k·p interpolation between the k-points, spin-polarised): 93 s on 16 vCPUs (AMD EPYC)."]}}